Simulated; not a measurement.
{"formula": "ScHf4P5", "space_group": "R-3m", "property": "orbital make-up of the electronic states", "method": {"name": "r²SCAN, with Löwdin's projections of the states", "program": "our DFT code", "known_error": "In our tests on 61 crystals, our DFT code and VASP agreed within 0.05 eV on a centre and 1 point on a share nine times in ten, but another choice of orbitals often changes a share by 10 to 60% of itself, and typically moves a centre by 0.1 eV, or by 0.3 for an early metal's d and 0.7 for a metal's p."}, "notes": ["Our DFT code projects the states on free atoms' orbitals, made orthogonal by Löwdin's method, and our own script averages over energy, so counts and shares are approximate.", "A shell's centre is the mean energy of the middle 80% of its filled states, over all its element's atoms, and its marks are the means around their 10% and 90% points. Its count includes its share of the bonds, so a formally empty shell has one too.", "Energies are from the Fermi level, and states are counted down to −17 eV. A shell may have gaps between its marks, so its centre is a mean and needn't be a level. Weight in a distant band can pull a mark far out, and the centre too.", "Densities of states are of both spins, and are converged to about 5%, except beside narrow peaks and in dips. Those at the Fermi level are averaged over about 0.1 eV, so beside a steep edge they take in its tail.", "The rest of the states lies in shells that aren't named, such as most elements' outer s, or in no orbital, as between the atoms. Most metals' empty p shells aren't projected on, so their neighbours' counts and shares take in part of that weight.", "The d shell of Sc is wide enough to take in part of the neighbours' states, so its weight in the filled states and at the Fermi level can be too high.", "These states are calculated without spin–orbit coupling, which would split Hf 5d."], "values": {"filled_shells": {"Sc 3d": {"electrons_per_atom": 1.9, "centre_eV": -3.44, "lower_mark_eV": null, "upper_mark_eV": -0.8}, "Hf 5d": {"electrons_per_atom": 3.1, "centre_eV": null, "lower_mark_eV": null, "upper_mark_eV": -0.6}, "P 3p": {"electrons_per_atom": 3.9, "centre_eV": -4.29, "lower_mark_eV": -6.2, "upper_mark_eV": -2.4}}, "states_at_the_fermi_level_per_eV_per_atom": 0.35, "mean_states_per_eV_per_atom_in_ranges_from_the_fermi_level": {"−1.5 to 0 eV": 0.24, "−0.3 to 0 eV": 0.33, "0 to 0.3 eV": 0.37, "0 to 1.5 eV": 0.55}, "shares_at_the_fermi_level_percent": {"Hf 5d": 67, "P 3p": 13, "Sc 3d": 11, "the rest": 8}, "states_at_the_fermi_level_per_eV_per_atom_of_its_element": {"Sc 3d": 0.4, "Hf 5d": 0.59, "P 3p": 0.094}}, "structure": {"cell": {"a": 3.706, "c": 45.366}, "sites": [["Sc", "3a", 0, 0, 0], ["Hf", "6c", 0, 0, 0.2007], ["Hf", "6c", 0, 0, 0.4011], ["P", "3b", 0, 0, 0.5], ["P", "6c", 0, 0, 0.1004], ["P", "6c", 0, 0, 0.2993]], "relaxed_in": "r²SCAN", "starting_structure": "a calculated one from the Alexandria database"}, "ground_state": {"method": "r²SCAN", "program": "our DFT code", "energy_above_hull_meV_per_atom": 47, "magnetic_order": "none"}, "notes_on_the_results": {"notes": ["Part of Hf 5d lies far down, among the s bands, which pull its lower mark down to −9.8 eV, and can pull its centre too, which comes out at −4.11 eV, so neither is given as a value.", "Part of Sc 3d lies far down, among the s bands, which pull its lower mark down to −8.5 eV, so that isn't given as a value.", "Within 1.5 eV of the Fermi level the density of states, per eV and atom and averaged over about 0.1 eV, is highest (0.81) at the upper end of that range. Within 1.5 eV of the Fermi level it is lowest (0.14) at the lower end of that range."]}, "run_times": {"this_property": ["Our DFT code, r²SCAN single point with density of states (10 atoms, 11×11×11 k-mesh, 20×20×20 k-mesh for the density of states): 62 s on 16 vCPUs (AMD EPYC)."]}}